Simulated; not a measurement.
{"formula": "Sr2Ir3AuSb4", "space_group": "P-4m2", "property": "orbital make-up of the electronic states", "method": {"name": "r²SCAN, with Löwdin's projections of the states", "program": "our DFT code", "known_error": "In our tests on 61 crystals, our DFT code and VASP agreed within 0.05 eV on a centre and 1 point on a share nine times in ten, but another choice of orbitals often changes a share by 10 to 60% of itself, and typically moves a centre by 0.1 eV, or by 0.3 for an early metal's d and 0.7 for a metal's p."}, "notes": ["Our DFT code projects the states on free atoms' orbitals, made orthogonal by Löwdin's method, and our own script averages over energy, so counts and shares are approximate.", "A shell's centre is the mean energy of the middle 80% of its filled states, over all its element's atoms, and its marks are the means around their 10% and 90% points. Its count includes its share of the bonds, so a formally empty shell has one too.", "Energies are from the Fermi level, and states are counted down to −12 eV, or −17 for Sb 5s and Sb 5p. A shell may have gaps between its marks, so its centre is a mean and needn't be a level. Weight in a distant band can pull a mark far out, and the centre too.", "Densities of states are of both spins, and are converged to about 5%, except beside narrow peaks and in dips. Those at the Fermi level are averaged over about 0.1 eV, so beside a steep edge they take in its tail.", "The rest of the states lies in shells that aren't named, such as most elements' outer s, or in no orbital, as between the atoms. Most metals' empty p shells aren't projected on, so their neighbours' counts and shares take in part of that weight.", "The empty d shell of Sr is projected on for the shares, and not for the counts.", "The d shell of Sr is wide enough to take in part of the neighbours' states, so its weight at the Fermi level can be too high.", "These states are calculated without spin–orbit coupling, which would split Au 5d, Ir 5d and Sb 5p."], "structure": {"cell": {"a": 4.691, "c": 10.424}, "sites": [["Sr", "2g", 0, 0.5, 0.25], ["Ir", "1a", 0, 0, 0], ["Ir", "2g", 0, 0.5, 0.6159], ["Au", "1b", 0.5, 0.5, 0], ["Sb", "1c", 0.5, 0.5, 0.5], ["Sb", "1d", 0, 0, 0.5], ["Sb", "2g", 0, 0.5, 0.8661]], "relaxed_in": "r²SCAN", "starting_structure": "a calculated one from the Alexandria database"}, "values": {"filled_shells": {"Ir 5d": {"electrons_per_atom": 8.4, "centre_eV": -2.62, "lower_mark_eV": -4.9, "upper_mark_eV": -0.9}, "Au 5d": {"electrons_per_atom": 9.7, "centre_eV": -5.27, "lower_mark_eV": -6.2, "upper_mark_eV": -3.4}, "Sb 5s": {"electrons_per_atom": 1.6, "centre_eV": -10.21, "lower_mark_eV": -11.6, "upper_mark_eV": -4.6}, "Sb 5p": {"electrons_per_atom": 3.6, "centre_eV": -3.96, "lower_mark_eV": -6.3, "upper_mark_eV": -0.8}}, "states_at_the_fermi_level_per_eV_per_atom": 0.45, "mean_states_per_eV_per_atom_in_ranges_from_the_fermi_level": {"−1.5 to 0 eV": 0.64, "−0.3 to 0 eV": 0.49, "0 to 0.3 eV": 0.44, "0 to 1.5 eV": 0.36}, "shares_at_the_fermi_level_percent": {"Ir 5d": 38, "Sb 5p": 31, "Sr 4d": 15, "Sb 5s": 3, "Au 5d": 3, "the rest": 9}, "states_at_the_fermi_level_per_eV_per_atom_of_its_element": {"Sr 4d": 0.34, "Ir 5d": 0.58, "Au 5d": 0.13, "Sb 5s": 0.035, "Sb 5p": 0.35}}, "ground_state": {"method": "r²SCAN", "program": "our DFT code", "energy_above_hull_meV_per_atom": 107, "magnetic_order": "none"}, "notes_on_the_results": {"notes": ["Within 1.5 eV of the Fermi level the density of states, per eV and atom and averaged over about 0.1 eV, is highest (0.73) at −0.80 eV. Within 1.5 eV of the Fermi level it is lowest (0.22) at +1.30 eV."]}, "run_times": {"this_property": ["Our DFT code, r²SCAN single point with density of states, 2 runs (10 atoms, 256 k-points, 1,372-point k-mesh for the density of states): 49 to 55 s each on 16 vCPUs (Intel Xeon).", "Of these, the runs added for the analysis of the shells (methods run: r²SCAN) used 15 vCPU-minutes.", "Of these, the runs added for the analysis of the Fermi level (methods run: r²SCAN) used 13 vCPU-minutes.", "A calculation may also rest on runs that weren't added for it."]}}